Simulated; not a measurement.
{"formula": "La8IrCu2", "space_group": "C2/m", "property": "optical response and colour of a metal", "method": {"name": "r²SCAN", "program": "dft", "known_error": "In our tests on 21 metals, its reflectance near 633 nm missed the measured one by 4 percentage points in the median, but by 19 to 28 in copper, TiN and AuAl₂, and in an earlier test by 38 in VN."}, "notes": ["The spectrum is that of independent particles, without local fields or spin–orbit coupling. The free electrons' damping isn't calculated, but taken as 0.1 eV. The transitions between bands are smeared by 0.1 eV, and their lifetimes, which would smooth peaks and dips, are left out.", "A reflectance is a flat surface's at normal incidence, and the colour is that of its mirror reflection in daylight. They and ε are means over polarisations. The film is free-standing and has that mean ε, and the sunlight is AM1.5G. The sphere is far smaller than the wavelength, and a value for a range is a mean over photon energy.", "r²SCAN misplaces the f levels of La, so the transitions from or to them are unreliable.", "The lowest plasmon is taken as the first energy at which ε₁ rises through zero with an ε₂ under 2, or under 5 if that zero is sharp. The strongest peak of energy loss can lie far higher. Over 8 eV ε₁ often grazes zero, so the plasmon can be many eV wide, and another zero could have counted. Its energy hasn't been tested against measurement."], "values": {"unscreened_plasma_energy_of_free_electrons_eV": 2.52, "least_unscreened_plasma_energy_over_polarisations_eV": 2.23, "polarisation_of_plasmon_and_onset": "in the direction in which the crystal conducts best", "lowest_plasmon_eV": 10.8, "interband_onset_eV": null, "reflectance_percent": {"450 nm": 54, "550 nm": 64, "633 nm": 65, "650 nm": 65}, "permittivity_at_633_nm": {"ε1": -10, "ε2": 23}, "interband_ε2": {"0.5 eV": 80, "0.75 eV": 60, "1 eV": 50, "1.25 eV": 43, "1.5 eV": 35, "2 eV": 22, "3 eV": 11, "5 eV": 5.6}, "plasmonic_quality_−ε1/ε2_at_633_nm": 0.44, "colour_CIELAB": {"L*": 84, "a*": -2, "b*": 8, "C*": 8}, "sunlight_absorbed_by_an_opaque_piece_percent": 36, "daylight_through_a_10_nm_film_percent": 23, "width_of_hyperbolic_range_eV": 0.0, "absorption_of_a_small_sphere_in_water_um2_per_um3": {"400 to 700 nm": 18, "700 to 1350 nm": 3.8}, "mean_interband_ε2_from_800_to_2500_nm": 51}, "structure": {"cell": {"a": 18.385, "b": 5.174, "c": 6.946, "beta": 98.88}, "sites": [["La", "4i", 0.0864, 0, 0.4334], ["La", "4i", 0.1625, 0, 0.9621], ["La", "4i", 0.2982, 0, 0.6585], ["La", "4i", 0.4669, 0, 0.2043], ["Ir", "2a", 0, 0, 0], ["Cu", "4i", 0.3066, 0, 0.2539]], "relaxed_in": "r²SCAN", "starting_structure": "a calculated one from the Alexandria database"}, "ground_state": {"method": "r²SCAN", "program": "dft", "energy_above_hull_meV_per_atom": 41, "magnetic_order": "none"}, "notes_on_the_results": {"notes": ["The free electrons' plasma energy is 2.52 eV (2.8 along b, 2.5 at 40° from a and 2.2 at 49° from c). The plasmon is given for light polarised in the direction in which the crystal conducts best. That polarisation's ε₁ first rises through zero at 0.63 eV, but with an ε₂ of 64 that is too damped to count as a plasmon. The lowest zero that is sharp, or has little loss, is the plasmon at 10.80 eV.", "For light polarised in the direction in which the crystal conducts best, the ε₂ of the transitions between bands is already over 1 at 0.3 eV, the lowest energy that is looked at, so no onset is given. A clear window, in which it stays under 1 just above the plasmon, is looked for only where the plasmon lies under 5 eV.", "At 633 nm, depending on the polarisation, the reflectance runs from 63 to 67%, a contrast of 4 points.", "The absorption of a small sphere of it in water has no strong, clear peak between 0.5 and 5 eV, but rises to 93 μm² per μm³ by 5 eV. The sphere's plasmon needs ε₁ near −3.5 and a small ε₂.", "From 0.67 eV to 1.19 eV, ε₁ is negative for one polarisation and positive for another, and that is the widest of several such stretches. But to count as hyperbolic it has to be larger in size than ε₂ in both, and no such range is 0.05 eV wide. Within that stretch it comes nearest at 0.92 eV, where ε is −7.3 + 61i at 31° from a and 5.4 + 48i at 40° from c."]}, "run_times": {"this_property": ["r²SCAN single point with independent-particle optics (11 atoms, 200 k-points, 100-point k-mesh for the optics, 263 bands, k·p interpolation between the k-points): 61 s on 16 vCPUs (AMD EPYC)."]}}